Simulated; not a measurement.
{"formula": "Y4Al5Si6", "space_group": "Cmc2_1", "property": "relaxed structure and formation energy", "method": {"name": "r²SCAN", "program": "dft", "known_error": "On alloys and other crystals with few anions or none in our tests, it missed measured formation enthalpies by 0.05 eV per atom and volumes by 1.5% on average. Its competing phases and elements may have used any of our builds. Put on one zero, their energies agreed within 0.13 meV per atom in nine of ten, but about one magnetic run in fifty ended in another state."}, "notes": ["A learned potential took the relaxation's first steps, and DFT finished it. No distortion of lower symmetry was looked for, except any that an order of spins or orbitals brings, so the crystal may be unstable against one.", "The hull is built from a list of measured and predicted phases of these elements, in the same method. Most of those were relaxed by a learned potential and then loosely by DFT, which in a few left the potential's cell as it was.", "In our tests the cohesive energies of 22 transition metals missed by 0.4 eV per atom on average, and a compound carries its elements' errors in proportion.", "The states at the Fermi level are averaged over about 0.1 eV.", "A label such as Y1 counts that element's sites, in the structure's order.", "The formation energy is relative to hcp Y (ferromagnetic in r²SCAN, unlike the real metal; the moments lower that metal by about 40 meV per Y atom), fcc Al and diamond Si.", "Our list of phases has no other structure of this formula, so none was compared."], "structure": {"cell": {"a": 4.148, "b": 18.884, "c": 15.138}, "sites": [["Y", "4a", 0, 0.0142, 0], ["Y", "4a", 0, 0.0374, 0.2678], ["Y", "4a", 0, 0.1661, 0.8099], ["Y", "4a", 0, 0.1809, 0.4466], ["Al", "4a", 0, 0.1491, 0.1274], ["Al", "4a", 0, 0.3037, 0.1207], ["Al", "4a", 0, 0.3413, 0.7805], ["Al", "4a", 0, 0.3566, 0.4777], ["Al", "4a", 0, 0.4419, 0.1848], ["Si", "4a", 0, 0.1121, 0.6213], ["Si", "4a", 0, 0.2151, 0.9913], ["Si", "4a", 0, 0.2278, 0.2595], ["Si", "4a", 0, 0.4296, 0.6296], ["Si", "4a", 0, 0.4279, 0.9057], ["Si", "4a", 0, 0.4459, 0.3539]], "relaxed_in": "r²SCAN", "before_relaxation": {"source": "a calculated one from the Alexandria database", "space_group": "Cmc2_1", "cell": {"a": 4.175, "b": 18.905, "c": 15.084}, "sites": [["Y", "4a", 0, 0.015, 0], ["Y", "4a", 0, 0.0385, 0.2678], ["Y", "4a", 0, 0.164, 0.8084], ["Y", "4a", 0, 0.1811, 0.4458], ["Al", "4a", 0, 0.151, 0.1276], ["Al", "4a", 0, 0.3054, 0.1186], ["Al", "4a", 0, 0.3398, 0.7802], ["Al", "4a", 0, 0.3563, 0.4753], ["Al", "4a", 0, 0.4443, 0.1811], ["Si", "4a", 0, 0.1104, 0.6195], ["Si", "4a", 0, 0.2152, 0.9891], ["Si", "4a", 0, 0.2305, 0.26], ["Si", "4a", 0, 0.4273, 0.63], ["Si", "4a", 0, 0.4276, 0.9081], ["Si", "4a", 0, 0.4479, 0.3531]]}}, "values": {"formation_energy_eV_per_atom": -0.455, "energy_above_hull_meV_per_atom": 84, "cohesive_energy_eV_per_atom": 4.62, "band_gap_eV": 0.0, "states_at_fermi_level_per_eV_per_atom": 0.38, "unenhanced_sommerfeld_coefficient_mJ_per_K2_per_mol_of_atoms": 0.89, "density_g_per_cm3": 3.69, "volume_Å3_per_atom": 19.76, "magnetic_order": "none", "dimensions_of_bonding": 3, "is_polar": true, "nearest_neighbours_Å": {"Al–Si": 2.41, "Si–Si": 2.51, "Y–Si": 2.9, "Y–Al": 2.99}, "neighbours": {"Y1": "7 Si at 3.00 to 3.12 Å, 3 Al (1 at 3.19 and 2 at 3.22 Å) and 1 Y at 3.65 Å", "Y2": "5 Al (1 at 2.99, 2 at 3.02 and 2 at 3.10 Å), 8 Si (6 at 3.00 to 3.01 and 2 at 3.59 to 3.60 Å) and 1 Y at 3.65 Å", "Y3": "6 Si at 2.90 to 3.04 Å and 5 Al (2 at 3.31, 1 at 3.34 and 2 at 3.47 Å)", "Y4": "6 Si at 2.94 to 2.98 Å and 5 Al (2 at 3.29, 1 at 3.35 and 2 at 3.37 Å)", "Al1": "4 Si (1 at 2.41, 1 at 2.49 and 2 at 2.55 Å), 5 Al (1 at 2.92, 2 at 3.07 and 2 at 3.12 Å) and 2 Y at 2.99 and 3.19 Å", "Al2": "4 Si (1 at 2.54, 1 at 2.58 and 2 at 2.61 Å), 2 Al at 2.78 and 2.92 Å and 2 Y at 3.37 Å", "Al3": "4 Si (2 at 2.47, 1 at 2.50 and 1 at 2.83 Å), 5 Y (2 at 3.10, 2 at 3.29 and 1 at 3.34 Å) and 2 Al at 3.12 Å", "Al4": "4 Si (2 at 2.49, 1 at 2.52 and 1 at 2.68 Å), 2 Al at 3.07 Å and 5 Y (2 at 3.22, 2 at 3.31 and 1 at 3.35 Å)", "Al5": "4 Si (2 at 2.50, 1 at 2.56 and 1 at 2.57 Å), 1 Al at 2.78 Å and 4 Y (2 at 3.02 and 2 at 3.47 Å)", "Si1": "4 Al (2 at 2.50 and 2 at 2.61 Å) and 4 Y (3 at 2.95 to 3.03 and 1 at 3.59 Å)", "Si2 and Si3": "4 Al at 2.41 to 2.58 Å and 3 Y at 2.90 to 2.98 Å", "Si4": "5 Al at 2.55 to 2.83 Å and 4 Y (2 at 3.01 and 2 at 3.05 Å)", "Si5": "1 Al at 2.50 Å, 1 Si at 2.51 Å (Al–Si–Si 113°) and 6 Y (2 at 2.98, 2 at 3.00 and 2 at 3.01 Å)", "Si6": "1 Si at 2.51 Å, 2 Al at 2.52 and 2.56 Å and 6 Y (2 at 3.00, 2 at 3.04 and 2 at 3.12 Å)"}, "lowest_mixture_of_other_formulas": [{"formula": "YAlSi", "space_group": "Cmcm", "share_of_atoms": 0.6, "formation_energy_eV_per_atom": -0.667, "structure_is_from": "the Materials Project"}, {"formula": "YAl2Si2", "space_group": "P-3m1", "share_of_atoms": 0.333, "formation_energy_eV_per_atom": -0.414, "structure_is_from": "the Materials Project"}, {"formula": "Si", "share_of_atoms": 0.067}], "energy_above_that_mixture_meV_per_atom": 84}, "notes_on_the_results": {"notes": ["No lower state came from starting with parallel or opposed spins."]}, "run_times": {"relaxation_and_ground_state": ["The learned potential PET-MAD, first guess at the structure, which DFT may not use (30 atoms): 14 s on 4 vCPUs (AMD EPYC).", "r²SCAN single point (30 atoms, 20 k-points, spin-polarised): 98 s on 4 vCPUs (Intel Xeon).", "r²SCAN single point, 13 runs: from 16 s (30 atoms, 80 k-points, light settings) to 75 s (30 atoms, 80 k-points, spin-polarised, light settings) on 16 vCPUs, summing to 10 min.", "r²SCAN relaxation (30 atoms, 80 k-points, 6 steps): 47 s on 16 vCPUs (Intel Xeon).", "r²SCAN single point with band energies (30 atoms, 96 k-points, bands at 98 k-points): 74 s on 16 vCPUs (Intel Xeon).", "Together these used 3.4 vCPU-hours."]}}